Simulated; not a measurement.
{"formula": "Mn3Fe2Sb(PO4)6", "space_group": "P1", "property": "band gap and magnetic moments under pressure", "method": {"name": "r²SCAN+U (U = 1.7 eV on Mn and 2.5 eV on Fe), from cells of slightly less and more volume with the shape and atoms relaxed, at 0 K", "program": "dft", "known_error": "In our tests of r²SCAN on nine mostly stiff crystals without moments, the gap's dE/d ln V was on average 1.0 eV from the measured one and its dE/dP 7 meV per GPa, though a soft crystal's error per GPa can be many times that, and those tests say nothing of a magnet's slopes."}, "notes": ["The slopes leave out spin–orbit coupling, which can change them.", "The remaining notes are on the crystal's structure and ground state.", "In our tests on oxides, the gap in r²SCAN with a U missed measured ones by 0.5 eV on average, and was about as often too wide as too narrow.", "r²SCAN+U can choose the wrong magnetic order, or give one to a crystal that really has none.", "With a U, an order of the d orbitals can distort a crystal far more than it really does."], "caution": "Some of these results are doubtful; see the notes after them.", "structure": {"cell": {"a": 8.243, "b": 8.51, "c": 8.594, "alpha": 60.61, "beta": 62.02, "gamma": 89.56}, "sites": [["Mn", "1a", 0, 0, 0], ["Mn", "1a", 0.1379, 0.7037, 0.5827], ["Mn", "1a", 0.5041, 0.5031, 0.9949], ["Fe", "1a", 0.0869, 0.3666, 0.266], ["Fe", "1a", 0.5713, 0.8548, 0.288], ["Sb", "1a", 0.6416, 0.2135, 0.5718], ["P", "1a", 0.3037, 0.3996, 0.5004], ["P", "1a", 0.3205, 0.8136, 0.7828], ["P", "1a", 0.3272, 0.1088, 0.0728], ["P", "1a", 0.8146, 0.6055, 0.4992], ["P", "1a", 0.821, 0.31, 0.0821], ["P", "1a", 0.8207, 0.8901, 0.794], ["O", "1a", 0.0003, 0.8546, 0.6672], ["O", "1a", 0.0065, 0.6667, 0.4668], ["O", "1a", 0.1385, 0.0341, 0.1085], ["O", "1a", 0.1438, 0.2482, 0.7143], ["O", "1a", 0.1468, 0.8605, 0.898], ["O", "1a", 0.2801, 0.413, 0.3283], ["O", "1a", 0.3104, 0.2804, 0.0921], ["O", "1a", 0.3161, 0.6247, 0.9545], ["O", "1a", 0.3319, 0.5959, 0.4674], ["O", "1a", 0.3337, 0.794, 0.6091], ["O", "1a", 0.3716, 0.9624, 0.2292], ["O", "1a", 0.4976, 0.1712, 0.8487], ["O", "1a", 0.5048, 0.367, 0.4572], ["O", "1a", 0.509, 0.9723, 0.6554], ["O", "1a", 0.6326, 0.3508, 0.1122], ["O", "1a", 0.6368, 0.7404, 0.9117], ["O", "1a", 0.644, 0.5353, 0.7128], ["O", "1a", 0.7851, 0.755, 0.3279], ["O", "1a", 0.8043, 0.1151, 0.1132], ["O", "1a", 0.8134, 0.9185, 0.9609], ["O", "1a", 0.8312, 0.0884, 0.6186], ["O", "1a", 0.8346, 0.2824, 0.2751], ["O", "1a", 0.8378, 0.4351, 0.4643], ["O", "1a", 0.9993, 0.4626, 0.8892]], "relaxed_in": "r²SCAN+U (U = 1.7 eV on Mn and 2.5 eV on Fe)", "starting_structure": "a calculated one from the Materials Project"}, "values": {"gap_slope_with_pressure_meV_per_GPa": null, "gap_slope_with_log_volume_eV": null, "least_direct_gap_slope_with_log_volume_eV": null, "log_moment_slope_with_log_volume": null, "hydrostatic_bulk_modulus_GPa": null}, "ground_state": {"method": "r²SCAN+U", "program": "dft", "energy_above_hull_meV_per_atom": 67, "band_gap_eV": 0.78, "band_gap_with_spin_orbit_eV": 0.78, "magnetic_order": "antiferromagnetic"}, "notes_on_the_results": {"notes": ["Under pressure the cell's shape doesn't follow smoothly, so the numbers that follow may be far off, and don't count as results. With 2% less and more volume (steps of 0.02 in ln V), and the shape and atoms relaxed, in the same magnetic order, the pressure changes by +2.42 and −2.28 GPa, which is a bulk modulus of 117 GPa. Each 1% of volume changes a by 0.09%, b by 0.11% and c by 0.34%, and the angles too. The r²SCAN+U gap changes by +58 meV when squeezed and by +9 meV when stretched. Those make no single slope. The squeezed side alone gives a dE/d ln V of −2.91 eV and the stretched side 0.47, and neither counts as a result. The least direct gap changes by +58 meV when squeezed and by +10 meV when stretched. Those make no single slope. The squeezed side alone gives a dE/d ln V of −2.92 eV and the stretched side 0.49, and neither counts as a result. The integral of the spin density's size, which is 0.57 μB per atom, changes by −0.28% when squeezed and by +0.26% when stretched, so d ln m/d ln V is 0.14.", "The remaining notes are on the crystal's structure and ground state.", "The crystal's relaxation began in space group R3 with 36 atoms in the primitive cell, and didn't keep that symmetry."]}, "run_times": {"this_property": ["r²SCAN+U relaxation in a fixed cell, 11 runs (72 atoms, 60 k-points, spin-polarised): from 9.8 min (8 steps) to 21 min (7 steps) on 16 vCPUs, summing to 2.6 h.", "r²SCAN+U single point with band energies, 3 runs (72 atoms, 60 k-points, bands at 47 k-points, spin-polarised): 5.7 to 11 min each on 16 vCPUs (Intel Xeon), summing to 23 min.", "Together these used 48 vCPU-hours."]}}